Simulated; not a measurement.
{"material": "amorphous Zn₅₁In₃₃Mg₁₆ oxide", "nominal_atomic_percent": {"In": 15.24, "Mg": 7.39, "O": 53.81, "Zn": 23.56}, "how_its_cells_were_made": "The learned potential PET-MAD-S 1.6 cooled 6 melts of about 101 atoms (starting temperature 2700 to 3200 K) at 60 to 71 K/ps, with its pressure corrected to DFT's, to 45% of their starting temperature, and then to 300 K in a few ps. VASP, in r²SCAN+rVV10 without spin, then relaxed each glass's atoms and volume at 0 K. Springs kept the hot anions from pairing. So fast a quench leaves more disorder than a real glass has, and the composition may really crystallise or unmix.", "cell": "Number 4 of 6. One cell's values scatter about the glass's.", "atoms_in_the_cell": {"In": 16, "Mg": 8, "O": 56, "Zn": 24}, "structure": {"method": "A learned potential's quench, last relaxed in r²SCAN+rVV10 by our DFT code.", "cubic_cell_side_angstrom": 10.947, "positions_angstrom": {"In": [[4.25, 2.26, 9.13], [10.77, 0.74, 0.49], [7.94, 1.73, 9.82], [2.75, 4.45, 4.27], [8.29, 4.49, 3.37], [6.05, 7.2, 8.24], [1.94, 1.82, 6.45], [6.14, 1.01, 6.58], [4.04, 0.81, 4.25], [8.87, 2.69, 6.25], [9.21, 5.5, 8.49], [1.12, 8.7, 0.92], [4.52, 5.49, 10.2], [9.11, 7.04, 0.5], [5.22, 3.13, 1.6], [0.29, 5.26, 5.97]], "Mg": [[0.11, 7.83, 8.01], [2.47, 4.59, 8.21], [3.87, 8.97, 2.47], [0.02, 2.58, 3.56], [2.14, 3.5, 0.54], [5.28, 6.76, 4.42], [8.05, 6.2, 5.74], [3.43, 0.37, 0.64]], "O": [[4.72, 4.21, 8.52], [1.69, 10.66, 0.11], [9.33, 7.49, 9.42], [4.06, 10.24, 9.97], [2.32, 2.63, 8.42], [6.84, 2.97, 2.91], [1.19, 3.3, 4.98], [6.65, 5.38, 4.48], [6.69, 9.15, 8.0], [4.89, 5.23, 1.32], [1.4, 8.22, 9.59], [5.5, 8.01, 2.96], [4.14, 10.91, 2.37], [7.77, 8.12, 5.06], [2.51, 4.98, 10.21], [5.1, 7.45, 6.24], [1.88, 8.95, 2.95], [4.0, 7.02, 8.73], [8.32, 3.35, 8.35], [6.7, 2.97, 6.13], [2.12, 4.56, 2.17], [7.34, 5.78, 7.52], [0.52, 6.21, 4.15], [4.22, 3.0, 3.6], [9.23, 4.59, 5.35], [3.23, 7.83, 0.9], [10.79, 2.24, 7.06], [10.2, 9.64, 0.86], [5.97, 1.21, 8.66], [1.4, 0.02, 7.58], [0.61, 1.18, 2.38], [8.03, 10.61, 2.97], [7.83, 5.66, 1.71], [9.95, 0.98, 9.42], [9.22, 5.0, 10.51], [3.42, 6.42, 3.89], [10.13, 4.03, 2.49], [5.65, 10.59, 5.1], [9.86, 6.78, 6.68], [1.64, 8.0, 6.36], [7.63, 10.53, 10.22], [3.72, 2.29, 0.28], [6.41, 3.08, 10.75], [0.45, 5.35, 8.34], [9.94, 9.4, 7.58], [2.09, 0.33, 4.88], [9.23, 1.98, 4.23], [8.29, 0.61, 6.51], [0.24, 6.73, 0.88], [2.5, 5.24, 6.36], [6.39, 6.44, 10.26], [10.58, 9.87, 4.82], [0.52, 2.79, 10.81], [8.86, 1.82, 0.84], [4.1, 1.75, 6.22], [7.7, 8.27, 1.38]], "Zn": [[5.81, 3.59, 4.58], [1.76, 7.62, 4.36], [8.11, 1.55, 2.61], [1.78, 10.28, 9.21], [6.5, 4.01, 7.78], [3.25, 6.17, 1.91], [9.52, 8.58, 5.83], [3.28, 7.05, 6.78], [6.27, 9.04, 6.01], [1.3, 9.85, 6.01], [1.03, 6.21, 10.09], [0.88, 10.59, 3.41], [7.21, 8.89, 3.29], [9.87, 3.55, 0.64], [8.32, 10.07, 1.05], [8.56, 9.27, 8.94], [5.87, 10.28, 9.44], [7.34, 4.72, 0.02], [0.29, 2.52, 8.94], [6.26, 6.88, 1.51], [3.42, 8.38, 9.96], [9.0, 0.07, 4.69], [10.17, 0.34, 7.58], [0.4, 5.52, 2.41]]}}, "density": {"method": "The volume that VASP's r²SCAN+rVV10 gave after the learned potential's quench.", "known_error": "It was 4% from the measured density (root mean square) in 45 oxide glasses and dense films.", "g_per_cm3": 5.69}, "thermal_conductivity": {"method": "Calculated by the harmonic theory of Allen and Feldman, in r²SCAN+rVV10 without spin, by our plane-wave PAW DFT code. That relaxed the cell's atoms again at its volume, to 0.003 eV/Å, and found its force constants by perturbation theory, at 500 eV and Γ. They were interpolated to 4×4×4 wavevectors, with the long-ranged forces of the Born charges. A mode's diffusivity sums its couplings to the others by the heat flux, and we gave that sum's delta function a Gaussian's standard deviation of 0.98 meV, which is four spacings of the lower half of the modes. The modes have Bose–Einstein statistics, and the structure is frozen at every temperature. Anharmonicity, the long free paths of sound waves, any electrons' heat and a film's interfaces are left out.", "known_error": "It usually reads low, and it failed its check on films. For about 55 bulk oxide glasses at room temperature, it gave a median 0.8 of the measured value, and 0.65 to 1.1 for eight in ten. About a quarter of those were measured as diffusivities, which we multiplied by our own heat capacities. For 19 oxide and nitride films the median was 0.8 too, but that range was 0.5 to 1.6, and it predicted the changes between one laboratory's films no better than assuming none. In–Zn and In–Ga–Zn oxides read 0.45 to 0.75, and no oxide of Hf or Zr could be checked. Other temperatures are nearly unchecked, and the cold values can be much lower still, as Si₃N₄'s was at 100 K.", "cautions": ["Some of these results are doubtful; see the notes after them."], "at_300_k_w_per_m_k": 0.76, "along_x_y_and_z_at_300_k_w_per_m_k": [0.736, 0.774, 0.77], "by_temperature_w_per_m_k": {"100 K": 0.43, "150 K": 0.563, "200 K": 0.655, "250 K": 0.717, "300 K": 0.76, "400 K": 0.811, "500 K": 0.838, "600 K": 0.855}, "notes_on_the_results": {"cautions": ["In this cell, some interpolated modes away from Γ are imaginary, and are left out."]}}, "dielectric_response": {"method": "Perturbation theory in r²SCAN+rVV10 by our DFT code, on a shifted 2×2×2 mesh, with the ions' part from the harmonic modes at Γ. One soft mode can dominate that part in a cell.", "known_error": "These weren't themselves checked against measurements. In 356 oxide cells both constants were a median 2% above those of a method in VASP, whose static constant erred by about 25% against measured oxides. That one was 1.6 to 1.8 times too high for five of nine films with much La or Zr, and only 0.4 to 0.6 of the four highest measured constants, those of Nb₂O₅, SrTa₂O₆, LaLuO₃ and a bismuth borate.", "electronic_dielectric_constant": 4.2, "static_dielectric_constant": 17.1, "mean_born_charges_e": {"In": 3.15, "Mg": 2.01, "O": -2.07, "Zn": 2.07}}, "run_times": ["r²SCAN+rVV10 relaxation, perturbation theory with a field and Allen–Feldman sums in our DFT code (104 atoms): 625 s on 16 vCPUs (AMD EPYC)."]}